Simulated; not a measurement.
{"title": "C(CH₃)₃* → H* + CH₂C(CH₃)₂(g), at the two atoms of one dimer (Ge–C(CH₃)₃ and Ge–H) on otherwise H-covered Ge(001)-2×1", "sort": "β-hydride elimination", "process": "epitaxy on Ge from the vapour, or its doping, pretreatment or contamination", "equation": "C(CH₃)₃* → H* + CH₂C(CH₃)₂(g)", "surface": "H-covered Ge(001)-2×1: rows of dimers, eight to a cell. Each dangling bond bears H, except at the reacting site. The site is the two atoms of one dimer (Ge and Ge), of which the first bears C(CH₃)₃ and the second H. In the equation, * marks a group on the surface.", "series": [{"series": "β-hydride elimination, as the crystal changes (reaction: C(CH₃)₃* → H* + CH₂C(CH₃)₂(g); face: (001)-2×1; cover of the other sites: H; site: the two atoms of one dimer; other atom's group: H)", "what_changes": "the crystal", "here": "Ge, at the two atoms of one dimer (Ge–C(CH₃)₃ and Ge–H)"}, {"series": "β-hydride elimination, as the reaction changes (crystal: Ge; face: (001)-2×1; cover of the other sites: H; site: the two atoms of one dimer; other atom's group: H)", "what_changes": "the reaction", "here": "C(CH₃)₃* → H* + CH₂C(CH₃)₂(g), at the two atoms of one dimer (Ge–C(CH₃)₃ and Ge–H)"}, {"series": "β-hydride elimination, as the cover of the other sites changes (reaction: C(CH₃)₃* → H* + CH₂C(CH₃)₂(g); crystal: Ge; face: (001)-2×1; other atom's group: H; at the two atoms of one dimer (Ge–C(CH₃)₃ and Ge–H))", "what_changes": "the cover of the other sites", "here": "H"}], "method": {"slab": "The slab has 7 atomic layers, and was built at the bulk's r²SCAN+rVV10 lattice constants. Its lowest two layers are held, as is the underside's ending of H. The top's reconstruction and cover were chosen, and weren't tested against others. For this record DFT relaxed all but the 64 held atoms of the slab's 172 (Ge₁₁₂C₄H₅₆), in a periodic cell of 16.00 by 16.00 Å at 90° (2.56 nm²) that is 27.5 Å high.", "dft": "Plane-wave PAW DFT in our DFT code, with a cutoff of 510 eV (around which the plane waves fade out), the single k-point (0.25, 0.25), Gaussian smearing of 0.02 eV and a dipole correction. Each gas is one molecule in a box, at the same cutoff. Structures were converged on r²SCAN+rVV10's own forces, to 0.03 eV/Å unless a doubt says otherwise, by our optimiser, in which a learned potential only chooses the next point. Each energy is then a single point with a search for lower electronic states, magnetic ones included. The values in HSE06-D3(BJ), rev-vdW-DF2, RPBE and ωB97M-V are such single points on r²SCAN+rVV10's structures, and not those methods' own minima or saddles. RPBE has no dispersion term, so can put a state that dispersion binds, as it does a large adsorbed molecule, far too high.", "search": "Paths were searched with the potential PET-MAD (PET-MAD-S 1.6, learned from r²SCAN without spin), with D3(BJ) added. From 3 choices of reacting atoms it relaxed 302 poses with the bonds half made, tried to climb from 20 of them to saddles, and drove the bonds from 30 other starts, and found 18 paths, repeats included. 2 of the lowest paths were then tried in DFT. A path, or another reaction altogether, may exist.", "zero_point_terms": "They are harmonic, from the vibrations of 18 atoms at and around the reacting bonds, with all the others held. Each is for r²SCAN+rVV10's own states, and needn't suit a method whose value is between others.", "warnings": "The optimiser's points go through the program's interface for dynamics, which can warn of a trajectory's energy whenever the search jumps to an unrelated structure. A real change of electronic state at a given structure shows against its single point, and is then listed as a doubt."}, "known_errors": ["Too few measurements were found to check this sort of step. Against 2 barriers to ethylene's leaving from ethyl groups on Si(001), with and without Ge, with zero-point terms added and the lowest of our mechanisms for each, r²SCAN+rVV10 was off by 0.06 eV on average (3% of their mean size), and too high in 1. On the same structures the error was 0.17 eV (9%) in HSE06-D3(BJ), 0.16 eV (8%) in rev-vdW-DF2, 0.59 eV (31%) in RPBE. Both references rest on desorption peaks with an assumed prefactor, and are uncertain by about 15%.", "In 94 random steps of this kind, a second search with two to four times the tries found a path more than 0.1 eV lower, or one with no barrier, in 6, where barriers averaged 1.0 eV. Six slower ones hadn't ended, and neither search can find a mechanism that wasn't among its routes.", "On our structures, mostly of non-metals, VASP's single points repeated 133 of r²SCAN+rVV10's barriers to 0.008 eV on average (1% of their mean size), and 159 reaction energies to 0.012 eV (1%). A finer k-mesh moved such values by under 0.01 eV on average (under 1%), and by 0.17 eV at most.", "Energies are electronic ones, extrapolated to no smearing, with no zero-point, thermal or entropy terms and no spin–orbit coupling. They hold for this slab and coverage, and the slab's size wasn't varied for this case."], "reacting_bonds": {"where_the_product's_search_began": "the group's β H atom goes to the Ge atom that bore the alkyl", "bonds_to_form": ["H167–Ge11"], "bonds_to_break": ["C165–H167", "Ge11–C160"], "bonds_free_to_break_or_stay": ["Ge11–C165"]}, "outcome": "No path for this step was found, so the barrier is unknown. One search ended thus: “The search hadn't ended after 540 DFT calculations.” The product is the lowest that a separate search with the potential found, relaxed by DFT.", "values": [{"quantity": "barrier", "definition": "No path was found.", "eV": null}, {"quantity": "reaction energy", "definition": "The energy of the products apart less that of the surface before the step. It's negative where the step releases energy.", "eV": {"r²SCAN+rVV10": 1.38, "HSE06-D3(BJ)": 1.49, "rev-vdW-DF2": 1.26, "RPBE": 0.43, "ωB97M-V": 1.42}, "agreement": "The slab's 4 methods with dispersion agree on the sign, and span 0.23 eV, or 17% of r²SCAN+rVV10's value. RPBE, without dispersion, has the same sign as r²SCAN+rVV10.", "zero_point_term_to_add_eV": {"r²SCAN+rVV10": -0.17}}], "states": {"about": "All of these are r²SCAN+rVV10's, unless a key names another method. An atom's number is its place in the cell, and a bonded neighbour is any atom within about 1.3 times the sum of the covalent radii, which at a saddle can be a mere contact. Energies count from the surface before the step, with any arriving gas far away. Stiff vibrations are the harmonic ones above 1300 cm⁻¹, of the atoms around the reacting bonds alone. Bader's charges are left out where their basins were doubtful, and on a slab with covalent bonds between like atoms, where their signs can mislead. Löwdin's are on another scale, and are too positive by the electrons that their orbitals miss, as their mean shows. A slab's gap and edges are those of the whole thin slab at its k-points, surface states and underside included, so they aren't the material's own. Those points omit Γ, so they can overstate even the slab's gap, and serve only to compare states. Where a molecule has no bound empty level, its LUMO is a state of its box. The dipole is the whole cell's, and is positive where its positive end is on top.", "in_order": [{"state": "the surface before the step", "is": "a minimum", "energy_eV": 0.0, "lengths_Å": {"H167–Ge11": 3.04, "C165–H167": 1.09, "Ge11–C160": 2.01, "Ge11–C165": 2.9}, "bonded_neighbours_Å": {"Ge11": "C160 2.01, Ge23 2.46, Ge27 2.47, Ge12 2.50", "C160": "C169 1.52, C161 1.52, C165 1.53, Ge11 2.01", "C165": "H168 1.09, H167 1.09, H166 1.10, C160 1.53", "H167": "C165 1.09"}, "loewdin_charges_e": {"Ge11": 0.24, "C160": -0.05, "C165": -0.45, "H167": 0.18, "mean of all atoms": 0.03}, "gap_eV": {"r²SCAN+rVV10": 1.78, "HSE06-D3(BJ)": 2.17}, "band_edges_from_the_vacuum_eV": {"r²SCAN+rVV10": {"highest_filled": -4.99, "lowest_empty": -3.21}, "HSE06-D3(BJ)": {"highest_filled": -5.16, "lowest_empty": -3.0}}, "dipole_e_Å": 0.38}, {"state": "the surface after the step", "is": "a minimum", "lengths_Å": {"H167–Ge11": 1.54}, "stiff_vibrations_per_cm": [2048, 2054], "bonded_neighbours_Å": {"Ge11": "H167 1.54, Ge23 2.45, Ge27 2.45, Ge12 2.50", "H167": "Ge11 1.54"}, "loewdin_charges_e": {"Ge11": 0.1, "H167": -0.02, "mean of all atoms": 0.03}, "gap_eV": {"r²SCAN+rVV10": 1.78, "HSE06-D3(BJ)": 2.17}, "band_edges_from_the_vacuum_eV": {"r²SCAN+rVV10": {"highest_filled": -5.12, "lowest_empty": -3.34}, "HSE06-D3(BJ)": {"highest_filled": -5.29, "lowest_empty": -3.12}}, "dipole_e_Å": 0.2}, {"state": "the leaving gas", "is": "a molecule of C₄H₈", "bonded_neighbours_Å": {"C160": "C165 1.33, C169 1.50, C161 1.50", "C165": "H166 1.08, H168 1.08, C160 1.33"}, "loewdin_charges_e": {"C160": 0.1, "C165": -0.36, "mean of all atoms": 0.04}, "homo_lumo_gap_eV": {"r²SCAN+rVV10": 5.8, "HSE06-D3(BJ)": 6.16}}]}, "structures": {"about": "Positions in Å of the reacting groups and the atoms that hold them, with the vacuum along +z. The slab is periodic in its plane, so two bonded atoms may be printed a cell apart. The minima and saddles are r²SCAN+rVV10's.", "the surface before the step": "Ge11 8.78 7.98 15.42; Ge12 11.28 8.01 15.33; Ge23 8.13 6.02 14.08; Ge27 8.12 9.98 14.12; C160 8.09 7.86 17.30; C161 6.67 7.32 17.23; H162 6.23 7.29 18.24; H163 6.03 7.96 16.62; H164 6.63 6.31 16.83; C165 8.99 6.92 18.10; H166 8.57 6.77 19.10; H167 9.07 5.93 17.64; H168 10.00 7.32 18.22; C169 8.10 9.24 17.94; H170 7.79 9.17 18.98; H171 9.10 9.70 17.92; H172 7.41 9.92 17.43", "the surface after the step": "Ge11 8.75 8.00 15.33; Ge12 11.25 8.00 15.33; Ge23 8.12 6.00 14.07; Ge27 8.12 10.00 14.07; H167 8.22 8.00 16.77"}, "run_times": ["relaxations with the learned potential PET-MAD and D3(BJ) (172 atoms): 51 s on 8 vCPUs (AMD EPYC).", "search for the step's paths with the learned potential PET-MAD and D3(BJ), 2 runs (172 atoms): 4,056 to 6,291 s each on 16 vCPUs (Intel Xeon).", "r²SCAN+rVV10 relaxation in our DFT code, with the learned potential PET-MAD choosing the steps, 2 runs (160 to 172 atoms): 152 to 437 s each on 16 vCPUs (AMD EPYC, Intel Xeon).", "r²SCAN+rVV10 single point in our DFT code, with a search for lower electronic states, 2 runs (160 to 172 atoms): 251 to 1,030 s each on 16 vCPUs (AMD EPYC, Intel Xeon).", "r²SCAN+rVV10 search for saddles and their ends in our DFT code, with the learned potential PET-MAD choosing the steps, 2 runs (172 atoms): 23,706 to 29,412 s each on 16 vCPUs (AMD EPYC).", "search for the lowest product with the learned potential PET-MAD and D3(BJ) (172 atoms): 240 s on 16 vCPUs (AMD EPYC).", "r²SCAN+rVV10 relaxation of a molecule in our DFT code, with the learned potential PET-MAD choosing the steps (12 atoms): 23 s on 8 vCPUs (AMD EPYC).", "r²SCAN+rVV10 single point of a molecule in our DFT code, with a search for lower electronic states (12 atoms): 51 s on 8 vCPUs (AMD EPYC 9755).", "rev-vdW-DF2 single point of a molecule in our DFT code, with a search for lower electronic states (12 atoms): 18 s on 8 vCPUs (AMD EPYC).", "RPBE single point of a molecule in our DFT code, with a search for lower electronic states (12 atoms): 9 s on 8 vCPUs (AMD EPYC).", "HSE06-D3(BJ) single point of a molecule in our DFT code, with a search for lower electronic states (12 atoms): 22 s on 8 vCPUs (AMD EPYC).", "ωB97M-V single point of a molecule in our DFT code, with a search for lower electronic states (12 atoms): 63 s on 8 vCPUs (AMD EPYC).", "rev-vdW-DF2 single point in our DFT code, with a search for lower electronic states, 2 runs (160 to 172 atoms): 211 to 223 s each on 16 vCPUs (AMD EPYC).", "RPBE single point in our DFT code, with a search for lower electronic states, 2 runs (160 to 172 atoms): 188 to 218 s each on 16 vCPUs (AMD EPYC).", "HSE06-D3(BJ) single point in our DFT code, with a search for lower electronic states, 2 runs (160 to 172 atoms): 38 to 44 s each on one H100.", "ωB97M-V single point in our DFT code, with a search for lower electronic states, 2 runs (160 to 172 atoms): 125 to 141 s each on one H100.", "r²SCAN+rVV10 force constants by finite differences in our DFT code, 2 runs (160 to 172 atoms): 1,483 to 14,013 s each on 16 vCPUs (Intel Xeon).", "r²SCAN+rVV10 force constants by finite differences in our DFT code (12 atoms): 360 s on 8 vCPUs (AMD EPYC 9755)."]}